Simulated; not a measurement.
{"material": "amorphous SiO₂/largely crystalline HfO₂ with an oxide layer of 75% Te and 25% Ga", "family": "dipole layers between amorphous silica and largely crystalline hafnia", "design": {"dopant": "Ga", "codopant": "Te", "share": 75}, "added_cations_1e14_per_cm2": {"Ga": 1.81, "Te": 5.44}, "method": "Learned potentials made this structure. NEP89 quenched the two films, and PET-MAD relaxed them, and then, with every mass set to 25 u, melted the middle of the stack at 5000 K, held it at 3200 K for 4.5 ps, cooled it to 1400 K in 9 ps and then to 100 K, and relaxed it. r²SCAN at 500 eV (PAW, Γ point, dipole correction) then relaxed it for up to 12 steps, towards 0.12 eV/Å. Atoms tagged 0 stayed where the potentials put them, and those tagged 2 moved as one body. The undoped stacks' and crystalline oxides' values were calculated beforehand in the DFT code, with the same PAW files. A threshold shift is the vacuum step of a blank, which is the same stack with a layer of HfO₂, less this stack's.", "check_against_measurements": "This method missed its check: for six elements, differences between mean shifts were 0.32 V off, where 0.25 was allowed and predicting no change gives 0.44. That supports a large change's direction, and not its size. The other quantities are unchecked. No measured shift was compared for Ga. No measured shift was compared for Te.", "limits": "There is no silicon channel, gate metal or fixed charge, and the layer was put at the interface by hand. The potentials have no explicit long-range electrostatics. PET-MAD's energies favour large dipoles more than r²SCAN's do, so it probably exaggerates differences between layers. The slab's free faces can set its gap. The melt's height is fixed by an assumed volume for each oxide, which the added thickness mostly repeats.", "note": "This is one small glass. Its step scatters from glass to glass by 0.6 to 1.2 V, depending on the layer, so only the mean of many is a prediction. A state's shares are as the DFT code divides it among the atoms, and another division would give other shares.", "zero_of_the_shifts": "The blank only adds HfO₂ to HfO₂, which should shift nothing, yet its vacuum step lies 0.26 ± 0.05 V from that of the stack with no layer, for an unknown cause. So the zero of these shifts is unsure by about that much, and those from the blank were mostly more negative than the measured ones.", "threshold_shift_of_all_cells_V": {"mean": -0.64, "standard_error": 0.068, "cells": 127, "mean_from_the_stack_with_no_layer": -0.374}, "r2SCAN": {"vacuum_step_hafnia_less_silica_eV": -1.275, "slab_gap_eV": 3.872, "highest_filled_state_shares": {"O": 0.78, "Si": 0.01, "Hf": 0.01, "Te": 0.2, "Ga": 0.0}, "lowest_empty_state_shares": {"O": 0.45, "Si": 0.03, "Hf": 0.01, "Te": 0.51, "Ga": 0.0}, "threshold_shift_V": -0.226, "largest_force_left_eV_per_angstrom": 0.098, "dopants": {"Ga": {"effective_coordination_number": 4.66, "oxygen_bond_angstrom": 1.929, "share_of_its_oxygens_on_Si": 0.0, "share_of_its_oxygens_on_Hf": 1.0}, "Te": {"effective_coordination_number": 3.49, "oxygen_bond_angstrom": 1.936, "share_of_its_oxygens_on_Si": 0.39, "share_of_its_oxygens_on_Hf": 0.39}}, "Si_O_Si_bridges": 42, "oxygens_on_one_Si": 12, "O_O_bonds": 0}, "structure_from_the_learned_potentials": {"cell_angstrom": [10.5, 10.5, 30.0], "elements": "O Si O O O O Si O O O Si O O O Si O O Si O Si O Si O O O Si O Si Si O Si Si O O O O Si O O O O O Si O O O O O Si Si Si Si O O O O O O O O Si O O Si Si Si O O Si O Si O O Hf O Hf Hf Hf Hf O Hf O Hf Hf O O Hf O Hf O Hf O Hf O O Hf O O O Hf O Hf O O O O O O O O O O Hf O O O O O O O O O O O Hf Hf Hf O Hf O O Hf O O O O Hf O Hf O Hf O O O Te O O Ga O O Te Te O Te Ga O O O Te O O O O O O Te O", "tags": "01010000100110100100010101110100001000111101111011010101101111101001001111221122122112121211222211111221222112212122211112221221111212111222212111111111111111111111111", "positions_angstrom": [[2.121, 7.28, 5.365], [6.53, 8.272, 10.024], [10.264, 1.556, 8.1], [4.111, 10.457, 12.445], [2.691, 8.242, 7.855], [8.355, 8.876, 6.92], [4.831, 10.38, 6.249], [0.05, 10.174, 6.14], [6.033, 1.277, 11.036], [6.27, 8.581, 8.488], [0.687, 0.964, 6.877], [3.951, 5.359, 13.891], [1.558, 2.583, 10.0], [10.127, 7.461, 5.736], [4.48, 4.291, 14.998], [0.096, 8.623, 8.152], [5.405, 4.219, 6.515], [5.695, 5.511, 10.283], [1.073, 3.748, 7.705], [0.381, 2.865, 8.86], [3.674, 9.359, 5.671], [0.454, 2.654, 11.22], [3.021, 3.514, 5.842], [0.896, 5.387, 14.372], [0.8, 4.905, 5.381], [5.069, 9.143, 12.36], [0.467, 0.022, 14.336], [6.409, 4.596, 17.269], [0.868, 6.426, 5.949], [6.51, 9.53, 12.987], [1.425, 3.586, 6.13], [3.498, 0.993, 8.472], [4.831, 1.484, 5.775], [4.603, 10.494, 7.841], [5.182, 8.765, 10.792], [6.742, 6.724, 6.758], [9.913, 8.779, 6.69], [4.023, 2.496, 8.074], [3.499, 0.815, 10.073], [6.78, 6.709, 10.371], [1.422, 7.401, 10.041], [8.103, 7.471, 12.728], [6.857, 8.356, 7.002], [6.257, 3.987, 10.457], [0.672, 3.788, 12.338], [9.806, 3.183, 10.098], [7.794, 9.044, 10.689], [1.055, 6.288, 7.568], [4.442, 1.157, 11.334], [7.895, 9.034, 12.309], [1.317, 7.613, 8.458], [1.151, 7.501, 11.626], [0.813, 2.128, 5.727], [0.026, 6.404, 12.028], [2.126, 0.716, 7.619], [6.096, 0.602, 15.411], [2.219, 2.252, 18.713], [6.137, 9.443, 6.006], [0.324, 1.206, 11.93], [2.435, 6.982, 12.439], [3.917, 6.404, 12.654], [8.982, 4.776, 13.363], [4.406, 5.82, 11.229], [5.452, 5.758, 7.128], [0.101, 10.33, 12.79], [3.242, 7.932, 6.337], [4.287, 6.706, 6.522], [4.679, 7.777, 13.153], [4.372, 2.923, 6.531], [5.309, 5.519, 8.735], [0.059, 5.118, 13.025], [9.001, 10.064, 12.791], [8.678, 9.209, 18.797], [7.914, 0.536, 18.602], [2.573, 3.429, 22.614], [4.323, 4.843, 23.1], [4.076, 6.08, 19.309], [9.687, 3.294, 20.462], [4.323, 10.09, 23.113], [6.078, 5.955, 22.819], [6.093, 8.71, 20.502], [9.572, 3.425, 22.618], [0.823, 4.84, 23.1], [2.68, 8.78, 20.525], [8.969, 1.607, 19.8], [2.573, 0.703, 22.817], [0.598, 5.923, 18.995], [4.322, 8.716, 24.585], [0.134, 0.905, 16.141], [7.819, 3.468, 24.572], [4.49, 0.829, 19.19], [6.459, 5.102, 12.782], [9.574, 2.174, 24.201], [2.572, 8.677, 22.63], [4.32, 3.471, 24.57], [0.824, 10.089, 23.113], [2.12, 1.19, 16.331], [6.875, 8.299, 16.805], [6.008, 9.971, 18.91], [8.176, 7.33, 18.16], [4.348, 7.529, 20.646], [7.825, 4.841, 23.103], [0.823, 6.275, 24.63], [7.848, 9.667, 21.061], [4.324, 1.032, 24.63], [6.07, 3.431, 22.616], [6.071, 8.678, 22.63], [0.7, 9.643, 20.798], [6.744, 7.127, 19.548], [0.824, 1.031, 24.631], [0.826, 3.469, 24.57], [0.847, 4.736, 20.972], [2.574, 7.422, 24.209], [4.313, 4.757, 20.942], [7.829, 6.275, 24.633], [9.573, 0.698, 22.822], [6.075, 0.703, 22.819], [10.166, 7.111, 17.497], [5.567, 4.584, 18.678], [2.588, 4.722, 18.887], [2.165, 7.163, 19.476], [9.574, 5.953, 22.815], [9.571, 8.674, 22.628], [4.323, 6.276, 24.629], [5.986, 3.476, 20.458], [7.822, 10.088, 23.115], [6.074, 2.179, 24.2], [8.436, 0.971, 16.59], [2.46, 3.36, 20.458], [7.834, 4.216, 20.872], [4.375, 7.233, 17.679], [2.574, 2.179, 24.199], [4.396, 9.99, 20.996], [2.572, 5.955, 22.814], [9.6, 7.02, 19.907], [9.277, 6.924, 15.071], [1.75, 3.437, 17.114], [7.824, 1.03, 24.635], [9.575, 7.421, 24.209], [0.824, 8.716, 24.585], [6.075, 7.424, 24.21], [7.666, 5.551, 17.334], [7.819, 8.715, 24.586], [5.402, 5.132, 16.081], [3.939, 0.93, 15.672], [3.25, 3.618, 15.781], [0.799, 9.027, 12.077], [9.494, 8.772, 20.588], [0.887, 2.037, 20.785], [1.324, 5.48, 16.933], [0.571, 6.814, 15.726], [6.281, 3.058, 12.115], [4.03, 9.56, 16.33], [5.154, 7.976, 16.159], [1.095, 0.747, 19.41], [6.881, 3.061, 16.934], [2.706, 10.224, 19.147], [10.343, 4.066, 18.724], [7.696, 6.083, 13.961], [0.137, 2.833, 16.145], [4.539, 1.554, 17.321], [5.49, 3.114, 14.473], [0.047, 0.325, 18.004], [6.399, 1.874, 19.386], [4.322, 2.669, 12.056], [7.269, 2.023, 15.372], [4.198, 2.261, 20.566]]}, "structure_after_r2SCAN": {"cell_angstrom": [10.5, 10.5, 30.0], "elements": "O Si O O O O Si O O O Si O O O Si O O Si O Si O Si O O O Si O Si Si O Si Si O O O O Si O O O O O Si O O O O O Si Si Si Si O O O O O O O O Si O O Si Si Si O O Si O Si O O Hf O Hf Hf Hf Hf O Hf O Hf Hf O O Hf O Hf O Hf O Hf O O Hf O O O Hf O Hf O O O O O O O O O O Hf O O O O O O O O O O O Hf Hf Hf O Hf O O Hf O O O O Hf O Hf O Hf O O O Te O O Ga O O Te Te O Te Ga O O O Te O O O O O O Te O", "tags": "01010000100110100100010101110100001000111101111011010101101111101001001111221122122112121211222211111221222112212122211112221221111212111222212111111111111111111111111", "positions_angstrom": [[2.121, 7.28, 5.365], [6.568, 8.247, 10.012], [10.264, 1.556, 8.1], [4.194, 10.442, 12.437], [2.691, 8.242, 7.855], [8.355, 8.876, 6.92], [4.831, 10.38, 6.249], [0.05, 10.174, 6.14], [6.121, 1.243, 11.027], [6.27, 8.581, 8.488], [0.687, 0.964, 6.877], [4.08, 5.327, 13.863], [1.596, 2.546, 9.956], [10.127, 7.461, 5.736], [4.677, 4.292, 14.97], [0.096, 8.623, 8.152], [5.405, 4.219, 6.515], [5.76, 5.49, 10.269], [1.073, 3.748, 7.705], [0.381, 2.865, 8.86], [3.674, 9.359, 5.671], [0.538, 2.624, 11.212], [3.021, 3.514, 5.842], [1.069, 5.39, 14.375], [0.8, 4.905, 5.381], [5.125, 9.114, 12.365], [0.473, 0.065, 14.331], [6.678, 4.78, 17.164], [0.868, 6.426, 5.949], [6.577, 9.473, 12.986], [1.425, 3.586, 6.13], [3.498, 0.993, 8.472], [4.831, 1.484, 5.775], [4.603, 10.494, 7.841], [5.226, 8.711, 10.805], [6.742, 6.724, 6.758], [9.913, 8.779, 6.69], [4.023, 2.496, 8.074], [3.56, 0.816, 10.078], [6.854, 6.682, 10.317], [1.435, 7.416, 10.039], [8.231, 7.458, 12.674], [6.857, 8.356, 7.002], [6.291, 3.956, 10.432], [0.821, 3.732, 12.346], [9.859, 3.186, 10.135], [7.827, 9.037, 10.659], [1.055, 6.288, 7.568], [4.528, 1.142, 11.329], [7.962, 9.014, 12.277], [1.317, 7.613, 8.458], [1.21, 7.476, 11.633], [0.813, 2.128, 5.727], [0.129, 6.332, 12.022], [2.126, 0.716, 7.619], [6.424, 0.698, 15.402], [2.534, 2.58, 18.6], [6.137, 9.443, 6.006], [0.397, 1.168, 11.894], [2.514, 6.959, 12.411], [3.996, 6.395, 12.66], [9.148, 4.716, 13.395], [4.503, 5.813, 11.243], [5.452, 5.758, 7.128], [0.142, 10.32, 12.788], [3.242, 7.932, 6.337], [4.287, 6.706, 6.522], [4.722, 7.773, 13.185], [4.372, 2.923, 6.531], [5.309, 5.519, 8.735], [0.215, 5.065, 13.042], [9.045, 10.072, 12.739], [9.105, 9.383, 18.778], [8.424, 0.766, 18.674], [2.997, 3.757, 22.554], [4.748, 5.171, 23.04], [4.507, 6.365, 19.252], [10.1, 3.652, 20.414], [4.747, 10.418, 23.054], [6.502, 6.283, 22.76], [6.532, 8.972, 20.463], [9.996, 3.753, 22.558], [1.247, 5.168, 23.04], [3.099, 9.097, 20.468], [9.334, 1.977, 19.878], [2.997, 1.031, 22.758], [1.061, 6.263, 18.921], [4.746, 9.044, 24.526], [0.478, 0.963, 16.162], [8.243, 3.796, 24.513], [4.977, 1.079, 19.17], [6.657, 5.12, 12.712], [9.998, 2.502, 24.142], [2.996, 9.005, 22.57], [4.744, 3.799, 24.511], [1.248, 10.417, 23.054], [2.426, 0.716, 16.31], [7.382, 8.619, 16.816], [6.47, 10.216, 18.878], [8.547, 7.523, 18.134], [4.765, 7.847, 20.558], [8.249, 5.169, 23.044], [1.247, 6.603, 24.571], [8.284, 10.014, 20.982], [4.748, 1.36, 24.57], [6.494, 3.759, 22.556], [6.495, 9.006, 22.57], [1.12, 9.942, 20.768], [7.194, 7.35, 19.593], [1.248, 1.359, 24.572], [1.25, 3.797, 24.511], [1.278, 5.065, 20.896], [2.998, 7.75, 24.15], [4.744, 5.07, 20.887], [8.253, 6.603, 24.574], [9.997, 1.026, 22.763], [6.499, 1.031, 22.76], [10.488, 7.301, 17.377], [5.929, 4.789, 18.624], [2.996, 5.046, 18.837], [2.609, 7.513, 19.356], [9.999, 6.281, 22.756], [9.996, 9.002, 22.569], [4.747, 6.604, 24.57], [6.412, 3.759, 20.398], [8.246, 10.416, 23.056], [6.498, 2.507, 24.141], [8.754, 1.152, 16.606], [2.881, 3.667, 20.387], [8.245, 4.554, 20.808], [4.978, 7.384, 17.592], [2.998, 2.507, 24.14], [4.834, 10.291, 20.937], [2.996, 6.283, 22.755], [10.081, 7.278, 19.878], [9.49, 6.952, 14.973], [1.956, 3.79, 17.104], [8.248, 1.358, 24.576], [9.999, 7.749, 24.15], [1.248, 9.044, 24.526], [6.499, 7.752, 24.151], [7.865, 5.835, 17.192], [8.243, 9.043, 24.527], [5.583, 5.187, 16.017], [4.209, 0.93, 15.656], [3.466, 3.596, 15.772], [0.841, 8.982, 12.133], [9.928, 9.037, 20.543], [1.306, 2.372, 20.743], [1.752, 5.812, 16.824], [0.785, 6.966, 15.559], [6.383, 3.019, 12.079], [4.494, 9.57, 16.216], [5.747, 8.136, 16.08], [1.502, 1.073, 19.374], [7.221, 3.272, 16.832], [3.108, 10.571, 19.136], [10.785, 4.386, 18.615], [7.867, 6.052, 13.893], [0.589, 2.87, 16.045], [4.818, 1.624, 17.264], [5.711, 3.158, 14.414], [0.253, 0.682, 18.12], [6.828, 2.141, 19.34], [4.435, 2.646, 12.067], [7.586, 2.108, 15.355], [4.604, 2.572, 20.473]]}, "run_times": ["melt and quench of 2 cells with the learned potential PET-MAD, 64 runs (167 atoms): 2,304 to 5,700 s each on 4 vCPUs (AMD EPYC, Intel Xeon).", "r²SCAN relaxation, 128 runs (167 atoms): 124 to 1,288 s each on 16 vCPUs (AMD EPYC, Intel Xeon).", "HSE06 single point, 3 runs (167 atoms): 437 to 602 s each on 16 vCPUs (AMD EPYC)."]}